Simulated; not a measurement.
{"formula": "Ag2CdSiSe3S", "space_group": "Cm", "property": "point defect", "of": {"defect": "In on Cd's site"}, "method": {"name": "r²SCAN+rVV10 supercell at one k-point, searched from several starting structures in PBEsol, corrected for its size, and set against HSE06's band edges", "program": "VASP 6.6.1, with our DFT code for the band edges and the permittivity, and pydefect 0.10.1 for the correction", "known_error": "Twenty donors' levels were 0.15 eV from measured ones on average, but the seven deeper than 0.1 eV were 0.4 off and the worst 1.4; formation energies were 0.5 eV off for Schottky and Frenkel pairs, nearly all in halides, and a like calculation of neutral oxygen vacancies was 0.8 eV off."}, "notes": ["Charges from +1 to −1 were calculated, in a supercell of 48 atoms whose images lie 10.8 Å apart. There, at one mean-value k-point, away from Γ, VASP relaxed ten defect structures with PBEsol, and then, with r²SCAN+rVV10, the best at each charge that the defect held. A relaxation stops, often at its first step in the second functional, once it is predicted to gain under 4 meV more in the first or 8 meV in the second, and that gain is counted. One that runs out of steps may have up to 50 meV left. The size correction (after Kumagai and Oba) uses a static permittivity of 8.9 to 10.6 by axis.", "Only the nearest neighbours are listed, so longer bonds may be left out.", "The remaining notes are on the crystal's structure and ground state.", "r²SCAN+rVV10 puts Cu's and Ag's filled d levels too high, so such a compound's gap is typically 0.6 to 1.1 eV too narrow, and can close."], "caution": "Some of these results are doubtful; see the notes after them.", "structure": {"cell": {"a": 8.05, "b": 8.149, "c": 7.134, "beta": 123.69}, "sites": [["Ag", "4b", 0, 0.2303, 0], ["Cd", "2a", 0.5122, 0, 0.4839], ["Si", "2a", 1.0114, 0, 0.4836], ["Se", "2a", 0.6703, 0, 0.2408], ["Se", "4b", 0.1157, 0.2221, 0.7178], ["S", "2a", 0.1257, 0, 0.2758]], "relaxed_in": "r²SCAN+rVV10", "starting_structure": "a calculated one from the Open Quantum Materials Database"}, "values": {"host_band_gap_eV": 1.52, "stable_charges": [1, -1], "transition_levels": [{"charges": "+1/-1", "above_valence_band_eV": 1.22, "below_conduction_band_eV": 0.3}], "formation_energy_with_fermi_level_at_valence_band_top_eV": {"+1": -0.31, "-1": 2.12}, "formation_energy_with_fermi_level_in_mid_gap_eV": 0.45, "growth_for_these_energies": {"favours_the_defect": "most", "chemical_potentials_from_elements_at_0_K_eV": {"In": -1.13, "Cd": -1.01}, "in_equilibrium_with": ["the phases into which the crystal would decompose, in its place", "elemental Ag", "solid Ag₈SiSe₆ from Alexandria", "solid Cd₄SiSe₆ from the Materials Project", "solid Ag₂In₂SiSe₆ from the Materials Project"]}}, "ground_state": {"method": "r²SCAN+rVV10", "program": "our DFT code", "energy_above_hull_meV_per_atom": 43, "magnetic_order": "none"}, "notes_on_the_results": {"notes": ["Aligned by the mean electrostatic potential, HSE06's valence-band top lies 0.39 eV below r²SCAN+rVV10's, and its conduction-band bottom 0.25 eV above r²SCAN+rVV10's, whose gap is 0.88 eV with the supercell's settings. Unless it is said below, a deep level stays put while those edges move, so its depth changes by that edge's shift.", "The level (+1/−1) takes more than one electron at once (negative U), and there the charge 0 lies 0.12 eV higher with its electron self-trapped (and its self-interaction taken out).", "At a charge of +1, it has 1 S at 2.55 Å and 3 Se at 2.62 Å, where Cd had 1 S at 2.60 Å and 3 Se at 2.66 Å. At a charge of −1, it has 1 S at 2.89 Å, 3 Se at 3.03 Å and 4 Ag at 3.18 to 3.36 Å, where Cd had 1 S at 2.60 Å and 3 Se at 2.66 Å, and lies 1.0 Å off the site, and one Se atom has moved 0.8 Å away from the defect's site.", "These energies put the crystal 43 meV per atom above its competing phases of other formulas, so it is taken as level with them, which narrows the chemical potentials' range or fixes them.", "The following capture's numbers are only for information, and aren't settled, since one of its two states is never stable. At a charge of 0 the defect can capture a hole from the valence-band top, which frees 1.34 eV. The atoms then move, by 5.6 amu^½ Å in mass-weighted distance, and give 0.46 eV to phonons, so the emission peaks at 0.88 eV. Of that relaxation, 0.07 eV is the correction for the cell's size, mostly for the ions' polarisation beyond it. The motion and its forces are only those within the cell. By the forces that set off that motion, the phonons' mean energy is 24 meV, and so the Huang–Rhys factor is 19. That makes the band 0.25 eV wide at half its height in the cold, and 0.38 eV at 300 K. The two states' parabolas cross 0.42 eV up, which is the classical barrier to capture without light. Any error in HSE06's gap passes into these energies. This capture is at the level (+1/0), 1.34 eV above the valence-band top and 0.18 eV below the conduction-band bottom. That isn't among the levels above, since the state at a charge of 0 misses being stable by 0.12 eV where it comes nearest. In that state the electron traps itself. 33% of its orbital is on one In, with 33% in all on three Se and 9% on one S nearby. The In's bond to S, of 2.55 Å, lengthens by 0.14 Å, and its 3 bonds to Se, of 2.62 Å, lengthen by 0.16 Å.", "With the Fermi level at the valence-band top, the formation energy is 1.03 eV at a charge of 0. By these runs that charge is never stable.", "With the Fermi level less than 0.31 eV above the valence-band top its energy is below zero, so it would form until it had pushed the Fermi level back."]}, "run_times": {"this_property": ["Our DFT code, r²SCAN single point, 2 runs (8 atoms): 14 s (60 k-points) and 16 s (200 k-points) on 4 vCPUs.", "Our DFT code, r²SCAN single point with band energies, 3 runs (8 atoms): from 15 s (128 k-points, bands at 10 k-points) to 46 s (128 k-points, bands at 173 k-points) on 4 vCPUs, summing to 81 s.", "Our DFT code, HSE06 single point with band energies (8 atoms, 75 k-points, bands at 2 k-points): 1.7 min on 16 vCPUs (AMD EPYC).", "Our DFT code, r²SCAN DFPT Γ-point phonons, permittivity and Born charges with their ground state (8 atoms, 128 k-points, 432-point k-mesh for the density and further k-points of its own for the field's response): 2.0 min on 16 vCPUs (AMD EPYC).", "pydefect, finite-size charge corrections, 12 runs: 2 to 3 s each on 4 vCPUs (AMD EPYC), summing to 34 s.", "Its runs, timed or not, include those on the perfect crystal, and any on an element, but not those behind its hull of competing phases."]}}